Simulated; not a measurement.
{"formula": "Hf3Ga2Sb", "space_group": "Pbcm", "property": "electric field gradients and quadrupole couplings", "method": {"name": "r²SCAN", "program": "dft", "known_error": "In our tests on 74 crystals, 83 quadrupole couplings of various elements lay typically 10% from the measured ones, and within 25% four times in five, though small ones can be far off."}, "notes": ["The gradients are for atoms at rest. Vzz is the tensor's principal value of largest size. A coupling is the size of eQVzz/h, for the isotope's tabulated quadrupole moment Q (Stone, IAEA, INDC(NDS)-0833, 2021). A site's number counts its element's sites in the structure's order.", "Spin–orbit coupling is left out, which can move the gradients at and beside Hf and Sb. In our tests it moved some heavy elements' by next to nothing, and Bi's in Bi₂Se₃ by over half."], "caution": "Some of these results are doubtful; see the notes after them.", "structure": {"cell": {"a": 9.324, "b": 8.7, "c": 5.653}, "sites": [["Hf", "4c", 0.118, 0.25, 0], ["Hf", "4d", 0.1976, 0.619, 0.25], ["Hf", "4d", 0.3905, 0.0296, 0.25], ["Ga", "4c", 0.5723, 0.25, 0], ["Ga", "4d", 0.3557, 0.3566, 0.25], ["Sb", "4d", 0.0871, 0.9474, 0.25]], "relaxed_in": "r²SCAN", "starting_structure": "a calculated one from the Materials Cloud three-dimensional crystals database, as copied in the data set Massive Atomic Diversity"}, "values": {"sites": {"Hf1": {"Vzz_1e21_V_per_m2": 12.7, "asymmetry": 0.35, "isotope": "177Hf", "quadrupole_coupling_size_MHz": 1037, "highest_NQR_line_MHz": 219}, "Hf2": {"Vzz_1e21_V_per_m2": -6.42, "asymmetry": 0.07, "isotope": "177Hf", "quadrupole_coupling_size_MHz": 523, "highest_NQR_line_MHz": 112}, "Hf3": {"Vzz_1e21_V_per_m2": 9.15, "asymmetry": 0.89, "isotope": "177Hf", "quadrupole_coupling_size_MHz": 746, "highest_NQR_line_MHz": 146}, "Ga1": {"Vzz_1e21_V_per_m2": 6.15, "asymmetry": 0.96, "isotope": "69Ga", "quadrupole_coupling_size_MHz": 25.4, "highest_NQR_line_MHz": 14.5}, "Ga2": {"Vzz_1e21_V_per_m2": -5.66, "asymmetry": 0.8, "isotope": "69Ga", "quadrupole_coupling_size_MHz": 23.4, "highest_NQR_line_MHz": 12.9}, "Sb": {"Vzz_1e21_V_per_m2": -10.2, "asymmetry": 0.03, "Vzz_axis": "at 27° to its shortest bond (to Hf)", "isotope": "121Sb", "quadrupole_coupling_size_MHz": 134, "highest_NQR_line_MHz": 40.3}}}, "ground_state": {"method": "r²SCAN", "program": "dft", "energy_above_hull_meV_per_atom": 0, "magnetic_order": "none"}, "notes_on_the_results": {"notes": ["Among the atoms of Sb, Vzz lies along 2 different directions.", "By Löwdin's projections, Sb's p orbital along the axis of Vzz holds 1.22 electrons, and the two across it 1.16 each on average. These counts move charge from anions to cations, so they compare only between sites with like neighbours, and to about 0.03 electron. In our tests an imbalance of under 0.2 electron followed the gradient poorly.", "At Hf1, Hf2, Hf3, Ga1 and Ga2, a coarser mesh of k-points may change the gradient by up to a quarter, or by 0.04 × 10²¹ V/m² where it is small.", "Where the asymmetry is near 1, Vzz's sign and axis say little."]}, "run_times": {"this_property": ["r²SCAN single point with electric field gradients, 2 runs (24 atoms): 41 s (192 k-points) and 44 s (400 k-points) on 16 vCPUs (AMD EPYC).", "r²SCAN single point (24 atoms, 192 k-points): 60 s on 16 vCPUs (AMD EPYC).", "Together these used 39 vCPU-minutes."]}}